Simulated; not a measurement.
{"formula": "AgGaO(SO4)", "space_group": "C2/c", "property": "phonon spectrum", "method": {"name": "harmonic phonons by finite displacements in r²SCAN", "program": "Our DFT code for the forces and phonopy 4.13 for the interpolation, with our own scripts for the force constants and sums", "known_error": "In our tests of r²SCAN, 11 of 136 crystals with a measured structure had an imaginary mode, and in 7 crystals whose lowest mode was at 20i to 73i cm⁻¹, VASP's lay within 9 cm⁻¹ of it."}, "notes": ["The force constants are from frozen waves at 6 distinct wavevectors, on a superlattice that is at least 11 Å across.", "The LO–TO splitting is from Born charges and ε∞ found by perturbation theory in our DFT code with r²SCAN.", "The optical frequencies at Γ are without the shift of the longitudinal modes.", "The zone's boundary is listed only where a wave doubles the cell.", "The dispersion's lines are in the reciprocal axes of the conventional cell, and run from Γ up to the wave that doubles the primitive cell. A point with * is interpolated, which is least sure for the lowest branches, and can make a real mode imaginary. At ζ = 0 the longitudinal modes have their shift for that direction.", "A negative frequency is an imaginary one.", "Wavevectors q are in the reciprocal axes of the conventional cell. After ≡ comes the shortest equivalent one.", "The remaining notes are on the crystal's structure and ground state.", "r²SCAN puts Cu's and Ag's filled d levels too high, so such a compound's gap is typically 0.8 to 1.5 eV too narrow, and can close."], "caution": "Some of these results are doubtful; see the notes after them.", "values": {"has_imaginary_modes": true, "most_imaginary_frequency_cm-1": -62, "most_imaginary_at": "q = (1, 0, 0) ≡ (0, 1, 0)", "highest_frequency_cm-1": 1170, "optical_frequencies_at_gamma_cm-1": [40, 59, 63, 74, 77, 90, 104, 114, 134, 152, 156, 167, 169, 176, 178, 203, 216, 241, 243, 249, 255, 261, 333, 399, 434, 440, 479, 496, 542, 565, 586, 599, 609, 610, 614, 766, 851, 971, 976, 1043, 1045, 1057, 1069, 1079, 1102], "highest_longitudinal_frequency_at_gamma_cm-1": 1170, "frequencies_at_zone_boundary_cm-1": {"q = (1, 0, 0) ≡ (0, 1, 0)": [-62, 30, 51, 57, 64, 64, 91, 101, 101, 105, 128, 129, 136, 160, 173, 188, 195, 195, 209, 218, 223, 227, 250, 267, 271, 335, 398, 422, 471, 490, 499, 545, 563, 585, 607, 610, 613, 614, 767, 851, 971, 973, 1041, 1045, 1081, 1083, 1090, 1148], "q = (1, 0, 1/2) ≡ (0, 1, 1/2)": [-45, -45, 64, 64, 84, 84, 96, 96, 121, 121, 132, 132, 158, 158, 182, 182, 189, 189, 201, 201, 232, 232, 265, 265, 282, 282, 422, 422, 476, 476, 496, 496, 577, 577, 606, 606, 616, 616, 817, 817, 972, 972, 1050, 1050, 1078, 1078, 1119, 1119], "q = (1/2, 1/2, 0)": [-29, 46, 61, 64, 66, 70, 93, 109, 118, 128, 133, 136, 139, 146, 155, 164, 172, 178, 206, 213, 226, 245, 251, 265, 284, 345, 409, 425, 452, 480, 496, 540, 576, 580, 604, 608, 613, 619, 773, 851, 973, 973, 1044, 1052, 1072, 1078, 1084, 1154], "q = (1/2, 1/2, 1/2)": [34, 48, 62, 66, 74, 86, 88, 102, 105, 126, 128, 146, 155, 159, 163, 164, 187, 189, 214, 215, 236, 241, 261, 266, 271, 282, 422, 432, 459, 463, 497, 505, 565, 590, 603, 608, 614, 623, 816, 832, 971, 975, 1041, 1059, 1063, 1073, 1101, 1151], "q = (0, 0, 1/2)": [48, 48, 53, 53, 75, 75, 92, 92, 120, 120, 132, 132, 161, 161, 170, 170, 198, 198, 213, 213, 246, 246, 262, 262, 267, 267, 433, 433, 444, 444, 507, 507, 583, 583, 603, 603, 616, 616, 829, 829, 975, 975, 1049, 1049, 1070, 1070, 1121, 1121]}, "dispersion_cm-1": {"(ζ, 0, 0)": {"ζ = 0": [0, 0, 0, 59, 63, 66, 74, 90, 104, 114, 131, 152, 152, 167, 169, 176, 178, 203, 206, 217, 241, 243, 255, 261, 295, 333, 399, 434, 440, 479, 496, 542, 569, 586, 599, 609, 610, 620, 766, 851, 971, 976, 1044, 1045, 1057, 1079, 1102, 1148], "ζ = 1/2*": [-49, 46, 55, 56, 66, 83, 85, 95, 117, 128, 135, 142, 142, 152, 161, 178, 187, 188, 203, 204, 235, 241, 252, 258, 282, 335, 399, 431, 452, 484, 496, 536, 574, 575, 604, 611, 613, 618, 773, 851, 972, 972, 1045, 1049, 1076, 1080, 1097, 1140], "ζ = 1": [-62, 30, 51, 57, 64, 64, 91, 101, 101, 105, 128, 129, 136, 160, 173, 188, 195, 195, 209, 218, 223, 227, 250, 267, 271, 335, 398, 422, 471, 490, 499, 545, 563, 585, 607, 610, 613, 614, 767, 851, 971, 973, 1041, 1045, 1081, 1083, 1090, 1148]}, "(0, ζ, 0)": {"ζ = 0": [0, 0, 0, 40, 59, 63, 77, 90, 104, 106, 114, 134, 153, 156, 167, 169, 176, 186, 216, 241, 243, 249, 255, 261, 279, 348, 399, 434, 446, 481, 496, 562, 565, 586, 609, 610, 612, 614, 766, 851, 972, 976, 1043, 1045, 1057, 1069, 1102, 1170], "ζ = 1/2*": [-48, 20, 39, 65, 66, 83, 87, 93, 108, 117, 126, 130, 136, 145, 164, 169, 178, 186, 212, 233, 234, 245, 257, 263, 270, 344, 412, 422, 451, 486, 497, 555, 563, 586, 607, 611, 612, 616, 766, 851, 971, 975, 1041, 1044, 1068, 1080, 1093, 1161], "ζ = 1": [-62, 30, 51, 57, 64, 64, 91, 101, 101, 105, 128, 129, 136, 160, 173, 188, 195, 195, 209, 218, 223, 227, 250, 267, 271, 335, 398, 422, 471, 490, 499, 545, 563, 585, 607, 610, 613, 614, 767, 851, 971, 973, 1041, 1045, 1081, 1083, 1090, 1148]}, "(0, 0, ζ)": {"ζ = 0": [0, 0, 0, 56, 59, 63, 74, 86, 90, 104, 114, 152, 154, 167, 169, 169, 176, 178, 203, 238, 241, 243, 254, 261, 264, 333, 399, 434, 440, 479, 496, 542, 575, 586, 599, 609, 610, 616, 766, 880, 971, 976, 1045, 1057, 1057, 1079, 1102, 1137], "ζ = 1/4*": [29, 34, 56, 57, 69, 74, 76, 96, 107, 109, 112, 149, 160, 163, 169, 172, 181, 186, 205, 230, 233, 242, 252, 261, 267, 316, 412, 434, 437, 470, 498, 527, 578, 586, 601, 607, 612, 617, 787, 865, 972, 976, 1046, 1052, 1063, 1077, 1108, 1133], "ζ = 1/2": [48, 48, 53, 53, 75, 75, 92, 92, 120, 120, 132, 132, 161, 161, 170, 170, 198, 198, 213, 213, 246, 246, 262, 262, 267, 267, 433, 433, 444, 444, 507, 507, 583, 583, 603, 603, 616, 616, 829, 829, 975, 975, 1049, 1049, 1070, 1070, 1121, 1121]}}, "density_of_states": {"bin_width_cm-1": 100, "percent_of_modes": [14, 22, 15, 2, 10, 6, 8, 1, 3, 4, 10, 3], "percent_imaginary": 1.5}, "mean_frequency_cm-1": null, "zero_point_energy_meV_per_atom": null, "vibrational_entropy_J_per_K_mol_atoms": null, "isochoric_heat_capacity_J_per_K_mol_atoms": null}, "structure": {"cell": {"a": 6.887, "b": 8.817, "c": 6.715, "beta": 113.78}, "sites": [["Ag", "4e", 0, 0.3317, 0.25], ["Ga", "4a", 0, 0, 0], ["S", "4e", 0, 0.6816, 0.25], ["O", "4e", 0, 0.0709, 0.25], ["O", "8f", 0.0926, 0.2205, 0.6299], ["O", "8f", 0.1667, 0.4166, 0.9059]], "relaxed_in": "r²SCAN", "starting_structure": "a calculated one from the Alexandria database"}, "ground_state": {"method": "r²SCAN", "program": "our DFT code", "energy_above_hull_meV_per_atom": 73, "magnetic_order": "none"}, "notes_on_the_results": {"notes": ["There are imaginary modes at 3 of the 6 wavevectors that were calculated. The lowest calculated mode is 62i cm⁻¹ at the zone-boundary point q = (1, 0, 0) ≡ (0, 1, 0). It has 51% of its kinetic energy on Ga, 29% on Ag and 16% on O. Ga moves furthest. So the crystal would distort at 0 K, unless zero-point motion prevents it. Heat can make such a structure stable, which harmonic phonons can't show.", "The sums over the modes don't count as values, since they need every mode to be real. With every imaginary mode, which is 1.5% of all, taken as a real one of the same size, the sums over the zone give a mean frequency of 427 cm⁻¹, a zero-point energy of 79.4 meV per atom, and at 298 K an entropy of 22.2 and a heat capacity of 17.5 J/(K·mol of atoms). The lowest gap in the spectrum runs from 348 to 398 cm⁻¹."]}, "run_times": {"this_property": ["Our DFT code, r²SCAN single point (16 atoms, 128 k-points): 14 s on 4 vCPUs (AMD EPYC).", "Our DFT code, r²SCAN single point, 122 runs: from 7 s (16 atoms, 128 k-points) to 36 s (32 atoms, 4×4×4 k-mesh) on 16 vCPUs, summing to 35 min.", "Our DFT code, r²SCAN DFPT permittivity and Born charges with their ground state (16 atoms, 84 k-points, further k-points of its own for the field's response): 25 s on 16 vCPUs (AMD EPYC).", "phonopy, phonon spectrum and thermal properties from given force constants (16 atoms): 7 s on 4 vCPUs (AMD EPYC).", "phonopy, phonon density of states from given force constants (16 atoms): 3 s on 4 vCPUs (AMD EPYC).", "phonopy, phonon dispersion from given force constants (16 atoms): 2 s on 4 vCPUs (AMD EPYC).", "Together these used 9.4 vCPU-hours."]}}